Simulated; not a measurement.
{"formula": "Cs4PaNp3S12", "space_group": "Im-3m", "property": "Bader charges", "method": {"name": "r²SCAN+rVV10, with Bader's analysis of the density", "program": "our DFT code", "known_error": "In our tests on over 100 crystals, our DFT code's and VASP's mean charges of an element differed by 0.01 e in the median, and by about 0.3 e at most, in perchlorates, where our DFT code's match a calculation with all the electrons."}, "notes": ["Sites are numbered by element in the order of the structure's list, and are given only where an element's atoms differ by 0.05 e or more.", "A range is over the atoms of one site, which the magnetic order or its distortion makes unlike.", "A Bader charge is not an oxidation state: in a salt it's usually smaller, and in an alloy it also counts how the atoms share the space.", "Our own script averages the atoms' charges, and gives any maximum of the density on a bond between two like atoms of a non-metal or metalloid to those atoms.", "Electrons between the atoms, as in an electride, count as an atom's unless the density has a maximum there.", "The values leave out spin–orbit coupling.", "The remaining notes are on the crystal's structure and ground state.", "Few compounds of Pa have been made, so a missing competing phase is likelier than usual.", "A partly filled 5f shell has several states in r²SCAN, and a calculation can end in one that is up to 0.1 eV per atom above the lowest, with another gap and another ranking of the magnetic orders.", "The ground state's moments on neptunium are the spins alone, without the orbital moments that spin–orbit coupling brings. The real moments on neptunium, and their order, may be quite different, or they may vanish.", "r²SCAN puts the filled 5f levels of protactinium and neptunium too high and the empty ones too low, which can close a gap, and then makes its magnetic order unreliable.", "r²SCAN+rVV10 can give a metal moments that are too large, or that the real one lacks, and can choose the wrong order."], "caution": "The crystal's structure or ground state is in some doubt; see the notes after the results.", "values": {"mean_charges_e": {"Cs": 0.81, "Pa": 2.32, "Np": 2.03, "S": -0.97}, "charges_of_unlike_sites_e": {"S1": {"from": -0.96, "to": -0.91}, "S2": -1.0}, "mean_basin_volumes_Å3": {"Cs": 34.6, "Pa": 18.6, "Np": 18.3, "S": 30.0}}, "structure": {"cell": {"a": 10.454}, "sites": [["Cs", "8c", 0.25, 0.25, 0.25], ["Pa", "2a", 0, 0, 0], ["Np", "6b", 0, 0.5, 0.5], ["S", "12d", 0.25, 0, 0.5], ["S", "12e", 0.2507, 0, 0]], "relaxed_in": "r²SCAN+rVV10", "starting_structure": "a calculated one from the Alexandria database"}, "ground_state": {"method": "r²SCAN+rVV10", "program": "our DFT code", "energy_above_hull_meV_per_atom": 56, "magnetic_order": "ferromagnetic"}, "notes_on_the_results": {"notes": ["The remaining notes are on the crystal's structure and ground state.", "A distortion to a lower symmetry shifts atoms by up to 0.06 Å, which is averaged out in the structure that is given.", "Spin–orbit coupling takes the ground state's density of states at the Fermi level from 0.21 to 0.30 per eV per atom."]}, "run_times": {"this_property": ["Our DFT code, r²SCAN+rVV10 single point with Bader charges (20 atoms, 192 k-points, spin-polarised): 2.3 min on 16 vCPUs (Intel Xeon)."]}}